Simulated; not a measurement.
{"formula": "MgIn2S4", "space_group": "Imma", "property": "the band gap in LAK, TASK, mTASK or HLE17, semilocal stand-ins for a hybrid", "method": {"name": "a meta-GGA made for gaps, starting from the crystal as relaxed in r²SCAN", "program": "VASP 6.6.1", "settings": {"functional": "mTASK"}, "run_in": "mTASK", "in_general": "Each meta-GGA is self-consistent on the ground state's structure and magnetic order, without spin–orbit coupling. Against measured gaps, our mean signed errors for s–p semiconductors and for insulators over 4.5 eV were: TASK +0.1 and −0.5 eV, mTASK +0.4 and +0.5, LAK −0.2 and −2.4, HLE17 −0.3 and −1.7, and r²SCAN −0.6 and −2.5. All were low for oxides with empty d shells, and TASK averaged −0.7 in oxides and fluorides. VASP gives the levels, and our own scripts find the band edges. Any check in GPAW calls Libxc through a wrapper of our own for LAK and HLE17, and makes some of its PAW files afresh.", "caveats": ["The real crystal is a cubic spinel that is mostly inverse, with Mg and In mixed on the octahedral sites. This is an ordered model of the wholly inverse one, in Imma, whose a and b axes lie at 45° to the cube's."]}, "values": {"band_gap_in_mTASK_in_eV": 2.58, "excess_of_the_least_direct_gap_over_the_band_gap_in_mTASK_in_eV": 0}, "structure": {"cell": {"a": 7.662, "b": 7.579, "c": 10.729}, "sites": [["Mg", "4a", 0, 0, 0], ["In", "4c", 0.25, 0.25, 0.25], ["In", "4e", 0, 0.25, 0.6152], ["S", "8h", 0, 0.0121, 0.2417], ["S", "8i", 0.2283, 0.25, 0.0083]], "relaxed_in": "r²SCAN", "starting_structure": "a guess, made by putting its elements into the structure of NiFe2O4 from the Materials Project"}, "notes_on_the_results": {"notes": ["Band gap in mTASK, by VASP, on the structure that r²SCAN gave: 2.58 eV, direct, at Γ.", "Band gap in r²SCAN itself, by our DFT code in the ground state: 1.52 eV, direct, at Γ."]}, "run_times": {"this_calculation": ["VASP, mTASK ground state and band-edge search (14 atoms, 3×3×3 k-mesh): 25 min on 16 vCPUs (AMD EPYC)."]}}